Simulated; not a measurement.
{"formula": "Rb2Tl3NpO6", "space_group": "C2/m", "property": "Mössbauer parameters", "of": {"nucleus": "237Np"}, "method": {"name": "r²SCAN", "program": "dft", "known_error": "In our tests its isomer shifts missed 6 measured ones by 6 mm/s on average, of a range of 92."}, "notes": ["The parameters are for atoms at rest. They are calculated with harder PAW data than usual. Velocities are for the γ ray of 59.54 keV. The coupling is eQVzz, for the ground level's tabulated quadrupole moment Q of +3886 mb (Stone, IAEA, INDC(NDS)-0833, 2021).", "The isomer shift is against NpAl₂, from the density at the nucleus by a straight line that is fitted to the measured shifts of 6 sites. So few sites, of which only one is in a metal, make the known error itself unsure. The one of Np(VI) was missed by 16 mm/s when it was left out of the fit. We haven't compared this nucleus's calculated couplings with measured ones.", "Spin–orbit coupling is left out, which can move the gradients at and beside Tl and Np. In our tests it moved some heavy elements' by next to nothing, and Bi's in Bi₂Se₃ by over half.", "The remaining notes are on the crystal's structure and ground state.", "Where empty 5f levels set the gap, that in r²SCAN can be far narrower than a hybrid functional's, and we haven't tested it against measurement.", "With spin–orbit coupling a gap in r²SCAN is usually too narrow, so it needn't be nearer the real one than the gap without."], "structure": {"cell": {"a": 6.763, "b": 12.078, "c": 6.382, "beta": 108.83}, "sites": [["Rb", "4g", 0, 0.172, 0], ["Tl", "2c", 0, 0, 0.5], ["Tl", "4h", 0, 0.3515, 0.5], ["Np", "2b", 0, 0.5, 0], ["O", "4i", 0.3284, 0, 0.2379], ["O", "8j", 0.185, 0.3858, 0.1765]], "relaxed_in": "r²SCAN", "starting_structure": "a calculated one from the Alexandria database"}, "values": {"sites": {"Np": {"isomer_shift_mm_per_s": -81, "quadrupole_coupling_mm_per_s": -68.55, "Vzz_1e21_V_per_m2": -35.0, "asymmetry": 0.17, "Vzz_axis": "towards a neighbouring O"}}}, "ground_state": {"method": "r²SCAN", "program": "dft", "energy_above_hull_meV_per_atom": 67, "magnetic_order": "none"}, "run_times": {"this_property": ["r²SCAN single point with electric field gradients (12 atoms, 180 k-points, 800 eV cutoff): 84 s on 4 vCPUs (Intel Xeon)."]}}